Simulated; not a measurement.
{"formula": "GaSiTe3", "space_group": "P-31m", "property": "electric field gradients and quadrupole couplings", "method": {"name": "r²SCAN+rVV10", "program": "dft", "known_error": "In our tests on 74 crystals, 83 quadrupole couplings of various elements lay typically 10% from the measured ones, and within 25% four times in five, though small ones can be far off."}, "notes": ["The gradients are for atoms at rest. Vzz is the tensor's principal value of largest size. A coupling is the size of eQVzz/h, for the isotope's tabulated quadrupole moment Q (Stone, IAEA, INDC(NDS)-0833, 2021).", "Spin–orbit coupling is left out, which can move the gradients at and beside Te. In our tests it moved some heavy elements' by next to nothing, and Bi's in Bi₂Se₃ by over half.", "The remaining notes are on the crystal's structure and ground state.", "The ground state's two gaps alone don't show whether spin–orbit coupling has inverted the bands.", "With spin–orbit coupling a gap in r²SCAN+rVV10 is usually too narrow, unless the bands are inverted, so it needn't be nearer the real one than the gap without."], "caution": "The crystal's structure or ground state is in some doubt; see the notes after the results.", "values": {"sites": {"Ga": {"Vzz_1e21_V_per_m2": -0.24, "asymmetry": 0.0, "Vzz_axis": "along c", "isotope": "69Ga", "quadrupole_coupling_size_MHz": 1.01, "highest_NQR_line_MHz": 0.503}, "Si": {"Vzz_1e21_V_per_m2": -2.66, "asymmetry": 0.0}, "Te": {"Vzz_1e21_V_per_m2": 30.6, "asymmetry": 0.25}}}, "structure": {"cell": {"a": 6.887, "c": 7.111}, "sites": [["Ga", "2c", "1/3", "2/3", 0], ["Si", "2e", 0, 0, 0.1615], ["Te", "6k", 0.3515, 0, 0.2524]], "relaxed_in": "r²SCAN+rVV10", "starting_structure": "a calculated one from the Alexandria database"}, "ground_state": {"method": "r²SCAN+rVV10", "program": "dft", "energy_above_hull_meV_per_atom": 51, "magnetic_order": "none"}, "notes_on_the_results": {"notes": ["By Löwdin's projections, Ga's p orbital along the axis of Vzz holds 0.64 electrons, and the two across it 0.63 each on average. These counts move charge from anions to cations, so they compare only between sites with like neighbours, and to about 0.03 electron. In our tests an imbalance of under 0.2 electron followed the gradient poorly.", "The remaining notes are on the crystal's structure and ground state.", "In r²SCAN+rVV10, a gap as narrow as this crystal's is often half the real one, or less."]}, "run_times": {"this_property": ["r²SCAN+rVV10 single point with electric field gradients (10 atoms, 150 k-points): 16 s on 4 vCPUs (AMD EPYC).", "r²SCAN+rVV10 single point (10 atoms, 150 k-points): 28 s on 4 vCPUs (AMD EPYC).", "Together these used 2.9 vCPU-minutes."]}}